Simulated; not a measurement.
{"material": "amorphous SiO₂/largely crystalline HfO₂ with an oxide layer of Al, at 3.6×10¹⁴ cations/cm²", "family": "thinner and thicker dipole layers between amorphous silica and largely crystalline hafnia", "design": {"dopant": "Al", "codopant": null, "share": 50, "cations": 4}, "added_cations_1e14_per_cm2": {"Al": 3.63}, "method": "Learned potentials made this structure. NEP89 quenched the two films, and PET-MAD relaxed them, and then, with every mass set to 25 u, melted the middle of the stack at 5000 K, held it at 3200 K for 4.5 ps, cooled it to 1400 K in 9 ps and then to 100 K, and relaxed it. r²SCAN at 500 eV (PAW, Γ point, dipole correction) then relaxed it for up to 12 steps, towards 0.12 eV/Å. Atoms tagged 0 stayed where the potentials put them, and those tagged 2 moved as one body. The undoped stacks' and crystalline oxides' values were calculated beforehand in the DFT code, with the same PAW files. A threshold shift is the vacuum step of a blank, which is the same stack with a layer of HfO₂, less this stack's. The blank's layer has as many cations as this one. What HSE06 adds to the blank is taken from a blank with eight. No cell was tested for whether bonds still join the silica to the hafnia.", "check_against_measurements": "At this dose the method failed its check. With La, Al and Y, mean shifts from the blank were 0.165 V off, where predicting no shift gives 0.166, though the three came out in the measured order. From the stack with no layer, which wasn't the check's zero, they were 0.05 V off. The measured values were interpolated or scaled from other doses, and the other elements and quantities are unchecked at this one. Measured with Al alone, in other stacks: +40 mV for each 10¹⁴/cm² (Suarez-Segovia et al., IEEE Electron Device Letters), and +0.12 V for 0.56 nm of its oxide (Zheng et al., IEEE Transactions on Electron Devices, 2022).", "limits": "There is no silicon channel, gate metal or fixed charge, and the layer was put at the interface by hand. The potentials have no explicit long-range electrostatics. PET-MAD's energies favour large dipoles more than r²SCAN's do, so it probably exaggerates differences between layers. The slab's free faces can set its gap. The melt's height is fixed by an assumed volume for each oxide, which the added thickness mostly repeats.", "note": "This is one small glass. Its step scatters from glass to glass by 0.6 to 1.2 V, depending on the layer, so only the mean of many is a prediction. A state's shares are as the DFT code divides it among the atoms, and another division would give other shares.", "zero_of_the_shifts": "The blank only adds HfO₂ to HfO₂, which should shift nothing, yet its vacuum step lies 0.21 ± 0.05 V from that of the stack with no layer, for an unknown cause. So the zero of these shifts is unsure by about that much, and those from the blank were mostly more negative than the measured ones.", "threshold_shift_of_all_cells_V": {"mean": 0.254, "standard_error": 0.081, "cells": 128, "mean_from_the_stack_with_no_layer": 0.468}, "r2SCAN": {"vacuum_step_hafnia_less_silica_eV": -2.707, "slab_gap_eV": 3.879, "highest_filled_state_shares": {"Si": 0.02, "O": 0.96, "Hf": 0.0, "Al": 0.02}, "lowest_empty_state_shares": {"Si": 0.0, "O": 0.41, "Hf": 0.58, "Al": 0.0}, "threshold_shift_V": 0.491, "largest_force_left_eV_per_angstrom": 0.075, "dopants": {"Al": {"effective_coordination_number": 4.17, "oxygen_bond_angstrom": 1.813, "share_of_its_oxygens_on_Si": 0.47, "share_of_its_oxygens_on_Hf": 0.71}}, "Si_O_Si_bridges": 42, "oxygens_on_one_Si": 12, "O_O_bonds": 0}, "structure_from_the_learned_potentials": {"cell_angstrom": [10.5, 10.5, 27.0], "elements": "Si O Si Si Si O O Si O O Si O O O O O Si O Si O O O O Si O Si Si O O O O Si O O O Si Si Si O O O Si Si Si Si O Si O O O O O O Si O O Si O O O O O O O O O Si O O Si O O Hf Hf O O O O Hf O Hf O O O O O O O Hf O O O O Hf Hf O O O Hf Hf O O Hf Hf O O O Hf O O O O O O O Hf Hf O Hf O O O O O O O O Hf O Hf O Hf Hf O O Hf O Hf O Hf O Hf Hf O O O O O Al Al Al O Al O", "tags": "0001010000011000011101010110001101000011101101101010110000110100111010112122212111221112112122221221222122112211222122111122111212112112212211111111111111", "positions_angstrom": [[4.517, 4.554, 5.999], [3.075, 4.313, 6.692], [4.161, 9.939, 6.016], [6.92, 9.268, 12.559], [8.043, 7.101, 6.082], [4.469, 0.749, 9.947], [4.951, 3.144, 5.342], [3.866, 0.668, 8.497], [1.1, 3.578, 8.359], [8.564, 9.489, 8.447], [5.426, 1.963, 6.359], [9.907, 0.157, 10.527], [7.438, 9.672, 14.058], [9.339, 2.092, 8.087], [1.422, 2.11, 6.252], [8.844, 5.83, 5.485], [1.598, 0.598, 6.832], [6.017, 10.449, 11.934], [1.268, 2.966, 13.162], [7.953, 9.013, 11.286], [9.036, 8.365, 6.144], [4.21, 6.615, 11.332], [6.899, 2.22, 6.925], [10.092, 6.803, 13.938], [2.257, 0.732, 8.31], [5.344, 5.525, 10.984], [9.012, 9.376, 10.055], [7.51, 6.721, 7.579], [4.508, 1.939, 7.713], [8.569, 0.456, 6.19], [10.375, 5.622, 10.316], [0.339, 7.079, 10.833], [5.689, 4.797, 7.106], [2.694, 7.622, 13.074], [2.621, 10.382, 5.796], [6.006, 6.187, 7.878], [9.541, 4.578, 6.2], [8.461, 1.982, 6.706], [3.716, 9.237, 11.306], [5.827, 5.872, 9.466], [9.962, 8.088, 9.988], [9.264, 9.726, 6.98], [9.999, 4.427, 11.339], [3.096, 7.763, 11.496], [1.624, 3.633, 6.806], [9.485, 0.693, 13.057], [0.145, 0.406, 11.969], [5.227, 0.574, 5.544], [6.528, 5.704, 12.071], [0.638, 4.596, 5.941], [8.741, 4.531, 12.322], [5.017, 7.252, 7.157], [1.886, 7.408, 10.512], [4.512, 0.139, 11.432], [9.304, 4.631, 7.834], [4.519, 5.859, 5.008], [5.155, 7.275, 5.531], [0.322, 10.137, 7.025], [5.854, 5.421, 17.195], [3.939, 1.298, 12.365], [6.736, 7.377, 5.147], [8.45, 6.704, 13.796], [4.384, 8.617, 5.109], [4.37, 9.854, 7.655], [0.084, 6.966, 12.416], [9.702, 3.25, 10.28], [7.67, 5.386, 13.171], [8.979, 3.137, 5.684], [2.789, 3.363, 13.532], [10.008, 3.449, 8.719], [1.136, 1.72, 12.114], [7.079, 4.559, 14.427], [3.696, 3.127, 20.472], [1.964, 6.993, 17.932], [8.939, 1.716, 19.987], [3.698, 1.755, 21.946], [1.948, 4.245, 20.17], [5.376, 2.952, 16.253], [0.197, 3.13, 20.467], [7.328, 0.348, 17.805], [5.476, 1.587, 17.779], [3.482, 5.762, 17.858], [5.444, 1.716, 19.986], [3.693, 7.015, 21.917], [2.021, 3.492, 16.499], [0.098, 8.199, 18.339], [9.073, 0.336, 15.922], [1.951, 9.502, 20.158], [4.489, 7.488, 14.203], [3.789, 2.96, 18.357], [7.196, 4.575, 21.991], [1.011, 10.489, 14.984], [3.692, 4.573, 21.992], [0.199, 8.385, 20.438], [5.444, 5.723, 21.556], [8.944, 4.242, 20.175], [0.304, 8.091, 14.67], [3.702, 9.811, 21.976], [8.949, 0.46, 21.564], [0.116, 9.378, 16.472], [5.444, 4.243, 20.18], [0.198, 4.575, 21.985], [7.199, 8.382, 20.442], [3.926, 4.424, 16.489], [0.195, 7.015, 21.91], [5.442, 6.97, 19.964], [4.019, 8.182, 18.277], [8.944, 6.958, 17.874], [5.453, 9.5, 20.161], [1.948, 6.975, 19.96], [3.412, 9.201, 14.669], [7.076, 7.743, 18.305], [7.193, 1.757, 21.948], [0.2, 9.812, 21.976], [0.198, 1.756, 21.937], [8.968, 1.555, 17.784], [3.7, 8.382, 20.44], [7.193, 7.015, 21.919], [7.134, 4.101, 16.369], [5.477, 0.211, 16.226], [8.898, 2.88, 16.24], [7.176, 2.883, 18.253], [8.94, 6.971, 19.961], [7.203, 9.812, 21.982], [8.815, 8.331, 16.437], [3.45, 0.571, 17.682], [2.004, 8.557, 16.699], [1.948, 5.723, 21.549], [0.493, 5.793, 17.494], [7.193, 3.129, 20.473], [0.124, 2.994, 18.302], [7.21, 9.602, 15.997], [8.946, 5.723, 21.551], [5.486, 8.125, 15.999], [0.383, 0.528, 17.712], [5.451, 0.461, 21.565], [1.952, 1.718, 19.985], [0.019, 4.217, 16.245], [8.948, 9.5, 20.159], [1.951, 0.461, 21.562], [4.055, 5.718, 14.998], [1.948, 1.956, 17.896], [3.906, 9.44, 16.603], [0.774, 4.219, 12.283], [8.661, 5.302, 16.882], [0.355, 2.688, 14.514], [1.076, 9.641, 12.343], [5.896, 8.053, 12.97], [1.697, 9.089, 13.882], [5.423, 6.935, 18.057], [10.09, 1.057, 14.611], [4.724, 4.047, 11.248], [3.941, 2.984, 12.322], [0.063, 5.473, 14.736]]}, "structure_after_r2SCAN": {"cell_angstrom": [10.5, 10.5, 27.0], "elements": "Si O Si Si Si O O Si O O Si O O O O O Si O Si O O O O Si O Si Si O O O O Si O O O Si Si Si O O O Si Si Si Si O Si O O O O O O Si O O Si O O O O O O O O O Si O O Si O O Hf Hf O O O O Hf O Hf O O O O O O O Hf O O O O Hf Hf O O O Hf Hf O O Hf Hf O O O Hf O O O O O O O Hf Hf O Hf O O O O O O O O Hf O Hf O Hf Hf O O Hf O Hf O Hf O Hf Hf O O O O O Al Al Al O Al O", "tags": "0001010000011000011101010110001101000011101101101010110000110100111010112122212111221112112122221221222122112211222122111122111212112112212211111111111111", "positions_angstrom": [[4.517, 4.554, 5.999], [3.075, 4.313, 6.692], [4.161, 9.939, 6.016], [7.28, 9.41, 12.403], [8.043, 7.101, 6.082], [4.411, 0.832, 9.965], [4.951, 3.144, 5.342], [3.866, 0.668, 8.497], [1.1, 3.578, 8.359], [8.564, 9.489, 8.447], [5.426, 1.963, 6.359], [10.139, 0.356, 10.309], [7.672, 10.006, 13.877], [9.339, 2.092, 8.087], [1.422, 2.11, 6.252], [8.844, 5.83, 5.485], [1.598, 0.598, 6.832], [6.382, 10.446, 11.533], [1.584, 3.224, 12.887], [8.424, 9.06, 11.267], [9.036, 8.365, 6.144], [4.476, 6.583, 11.652], [6.899, 2.22, 6.925], [10.396, 7.178, 13.696], [2.257, 0.732, 8.31], [5.608, 5.575, 11.016], [9.306, 9.499, 9.938], [7.51, 6.721, 7.579], [4.508, 1.939, 7.713], [8.569, 0.456, 6.19], [10.489, 5.836, 10.151], [0.641, 7.243, 10.595], [5.689, 4.797, 7.106], [2.844, 7.822, 12.995], [2.621, 10.382, 5.796], [6.006, 6.187, 7.878], [9.541, 4.578, 6.2], [8.461, 1.982, 6.706], [4.104, 9.162, 11.233], [5.754, 5.965, 9.456], [10.435, 8.363, 9.726], [9.264, 9.726, 6.98], [10.248, 4.653, 11.225], [3.35, 7.751, 11.449], [1.624, 3.633, 6.806], [9.797, 0.94, 12.808], [0.442, 0.656, 11.706], [5.227, 0.574, 5.544], [6.98, 5.913, 11.78], [0.638, 4.596, 5.941], [9.159, 4.79, 12.39], [5.017, 7.252, 7.157], [2.251, 7.344, 10.364], [4.8, 0.126, 11.349], [9.304, 4.631, 7.834], [4.519, 5.859, 5.008], [5.155, 7.275, 5.531], [0.322, 10.137, 7.025], [6.142, 5.815, 17.008], [4.381, 1.233, 12.439], [6.736, 7.377, 5.147], [8.757, 7.061, 13.604], [4.384, 8.617, 5.109], [4.37, 9.854, 7.655], [0.358, 7.283, 12.171], [9.761, 3.423, 10.298], [8.0, 5.716, 13.016], [8.979, 3.137, 5.684], [3.111, 3.462, 13.324], [10.008, 3.449, 8.719], [1.424, 1.987, 11.828], [7.293, 4.98, 14.256], [3.981, 3.588, 20.192], [2.238, 7.416, 17.663], [9.224, 2.177, 19.706], [3.983, 2.216, 21.666], [2.233, 4.706, 19.89], [5.676, 3.314, 16.014], [0.482, 3.591, 20.187], [7.626, 0.779, 17.563], [5.762, 1.966, 17.516], [3.757, 6.22, 17.552], [5.729, 2.177, 19.706], [3.978, 7.476, 21.637], [2.295, 3.899, 16.245], [0.387, 8.65, 18.066], [9.351, 0.725, 15.664], [2.236, 9.962, 19.878], [4.751, 7.719, 13.968], [4.071, 3.385, 18.094], [7.481, 5.036, 21.71], [1.325, 10.868, 14.714], [3.978, 5.034, 21.712], [0.484, 8.846, 20.158], [5.729, 6.184, 21.276], [9.23, 4.703, 19.895], [0.551, 8.504, 14.399], [3.987, 10.272, 21.696], [9.234, 0.921, 21.284], [0.408, 9.775, 16.19], [5.729, 4.704, 19.9], [0.483, 5.036, 21.705], [7.484, 8.842, 20.162], [4.216, 4.781, 16.296], [0.48, 7.476, 21.63], [5.727, 7.431, 19.684], [4.254, 8.654, 18.03], [9.248, 7.37, 17.607], [5.738, 9.96, 19.881], [2.233, 7.436, 19.68], [3.742, 9.526, 14.363], [7.366, 8.251, 17.98], [7.478, 2.218, 21.667], [0.485, 10.273, 21.696], [0.483, 2.217, 21.657], [9.27, 1.985, 17.518], [3.985, 8.843, 20.16], [7.478, 7.476, 21.638], [7.413, 4.512, 16.175], [5.782, 0.543, 16.001], [9.187, 3.292, 15.979], [7.467, 3.301, 18.004], [9.225, 7.432, 19.68], [7.488, 10.273, 21.701], [9.139, 8.702, 16.153], [3.72, 1.003, 17.356], [2.279, 8.935, 16.382], [2.233, 6.184, 21.268], [0.751, 6.226, 17.254], [7.478, 3.59, 20.193], [0.402, 3.43, 18.035], [7.526, 9.965, 15.823], [9.231, 6.184, 21.271], [5.673, 8.386, 15.86], [0.674, 0.962, 17.428], [5.736, 0.922, 21.285], [2.237, 2.179, 19.704], [0.308, 4.626, 15.997], [9.233, 9.961, 19.879], [2.236, 0.922, 21.282], [4.344, 5.973, 14.756], [2.228, 2.362, 17.621], [4.165, 9.838, 16.29], [1.157, 4.491, 11.988], [8.949, 5.711, 16.636], [0.623, 3.032, 14.222], [1.439, 9.94, 12.068], [6.299, 8.193, 12.883], [2.002, 9.427, 13.638], [5.696, 7.438, 17.672], [10.379, 1.411, 14.334], [5.169, 4.049, 11.319], [4.335, 2.921, 12.275], [0.423, 5.88, 14.51]]}, "run_times": ["melt and quench of 2 cells with the learned potential PET-MAD, 64 runs (154 atoms): 1,910 to 7,190 s each on 4 vCPUs (AMD EPYC, Intel Xeon).", "r²SCAN relaxation, 128 runs (154 atoms): 103 to 840 s each on 16 vCPUs (AMD EPYC, Intel Xeon).", "HSE06 single point, 4 runs (154 atoms): 361 to 595 s each on 16 vCPUs (AMD EPYC)."]}